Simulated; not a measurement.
{"formula": "PtS2", "space_group": "P-3m1", "property": "the electronic and static permittivities, Born charges and optical vibrations at Γ", "method": {"name": "the dielectric response, starting from the crystal as relaxed in r²SCAN+rVV10", "program": "our DFT code", "run_in": "r²SCAN+rVV10", "as_run": ["Our DFT code calculated the response to a field by perturbation theory in r²SCAN, and the vibrations at Γ from displacements in r²SCAN+rVV10, for the relaxed crystal."], "by_quantity": ["birefringence: r²SCAN, of the electrons alone, at long wavelengths; in size", "electronic permittivity: r²SCAN", "refractive index: r²SCAN, of the electrons alone, at long wavelengths"], "in_general": "Perturbation theory gives the electronic permittivity and, except in most magnets, the Born charges. Where it can't take the ground state's functional, another stands in. Harmonic vibrations give the ions' part. Against measurements, r²SCAN's electronic permittivity was typically 5% off (HSE06's 2%), at worst 31% high or 66% low, and the top frequency 3%. Across 120 crystals, r²SCAN's static permittivity was typically 4% off below 20, and 21% above. Our DFT code gives the electrons' response and force constants. A repeat uses VASP. Our own scripts take slopes where runs give only forces or Berry phases, impose symmetry and sum rules, find the modes, and apply Gonze and Lee's formulas.", "caveats": ["In our tests r²SCAN's ε∞ was 7% above measurement in GaAs, but 29% in Cu₂O, whose band edge has d states."]}, "notes": ["Our DFT code calculated the response to a field by perturbation theory in r²SCAN, and the vibrations at Γ from displacements in r²SCAN+rVV10, for the relaxed crystal."], "caution": "Some of these results are doubtful; see the notes after them.", "values": {"electronic_permittivity": "14.92 (in r²SCAN)", "static_permittivity": 16.2, "refractive_index": "3.862 (in r²SCAN)", "birefringence": "1.031 (in r²SCAN)", "lowest_optical_vibration_at_Γ_in_cm⁻¹": 305, "highest_vibration_at_Γ_without_the_longitudinal_shift_in_cm⁻¹": 344, "highest_vibration_at_Γ_with_the_longitudinal_shift_in_cm⁻¹": 344}, "structure": {"cell": {"a": 3.552, "c": 5.127}, "sites": [["Pt", "1a", 0, 0, 0], ["S", "2d", "1/3", "2/3", 0.2391]], "relaxed_in": "r²SCAN+rVV10", "starting_structure": "a measured one from the Crystallography Open Database"}, "notes_on_the_results": {"notes": ["Electronic permittivity ε∞, with the ions held: 17.43 in the plane of a and b and 9.89 along c, with a mean of 14.92. Well below the gap and above the vibrations, the mean gives a refractive index of 3.862, and the birefringence is 1.031, with the lower index for a field along c. In r²SCAN, whose gaps are usually too narrow, the least direct gap is only 1.03 eV, so the index and the figures that follow from it may be too large. In our tests r²SCAN's ε∞ was 7% above measurement in GaAs, but 29% in Cu₂O, whose band edge has d states.", "Born charges in e, as means over directions: Pt +2.07 (principal values −0.16, +3.18 and +3.18), S −1.03 (principal values −1.59, −1.59 and +0.08).", "Static permittivity, with the ions free and the cell held: 19.3 in the plane of a and b and 9.89 along c, with a mean of 16.2. Of the 1.28 that the ions add to the mean, 1.28 comes from the vibration at 310 cm⁻¹ (kinetic energy 75% S and 25% Pt). The polar vibrations' mean frequency, weighted by what each adds and taken over inverse squares, is 310 cm⁻¹.", "Optical vibrations at Γ, without the longitudinal shift, in cm⁻¹: 305 (×2), 310* (×2), 327*, 344. Those marked * are infrared-active. The lowest one's kinetic energy is 100% S, and the highest one's 100% S. With the field that a long polar wave brings, the polar vibrations reach 328 cm⁻¹ at most, so the highest frequency is still the 344 of one that isn't polar."], "on_the_method": {"caveats": ["In r²SCAN, whose gaps are usually too narrow, the least direct gap is only 1.03 eV, so the index and the figures that follow from it may be too large."]}}, "run_times": {"this_calculation": ["Our DFT code, r²SCAN+rVV10 finite-difference Γ-point phonons with their ground state (3 atoms, 450 k-points): 14 s on 16 vCPUs (Intel Xeon).", "Our DFT code, r²SCAN DFPT permittivity and Born charges with their ground state (3 atoms, 450 k-points, 576-point k-mesh for the field's response in a reduced basis): 3.8 min on 4 vCPUs (Intel Xeon).", "Together these used 19 vCPU-minutes."]}}